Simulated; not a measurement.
{"series": "a molecule that passivates one dangling bond and frees an H atom (at H107, a dangling bond on Ge, backed by two Si and one Ge) in a stack of SiO₂ on relaxed Si₀.₇₅Ge₀.₂₅(001), by the molecule", "what_changes": "the molecule", "about": "These values are gathered from the members' own records, and the series may have further members that aren't given here. A pair of members is compared in the methods that have both. The methods disagree on it if two put it in opposite orders, each by more than any stated margin, and it's otherwise too close to tell if one is within that margin. Signs are counted likewise. A percentage is null where the mean size is within the margin. Agreement between methods doesn't show that they're right.", "quantities": [{"quantity": "the barrier from the start, in eV", "methods_and_checks": ["Plane-wave PAW DFT, with waves that fade out about a cutoff of 510 eV and end at 561, the one k-point (¼, ¼, ¼) and 0.01 eV of Gaussian smearing. A learned potential proposed each route, and r²SCAN and HSE06 each relaxed its ends and its elastic band, unless a member's note says otherwise. The other hybrids are single points on HSE06's path, and the other functionals on r²SCAN's. Each member has its own lowest route, so the partner atoms can differ, as well as what the series changes. A route has a start and an end. Each is this route's own local minimum, with the reactants or the products side by side, and their lowest form can lie well under it. A site alone was relaxed once from the clean stack's structure, with no search for lower forms. Against 10 measured activation energies of H₂'s reaction with dangling bonds and of the H's loss, with zero-point terms, HSE06 was 0.35 eV off on average (16% of their size). That missed our marks, but beat predicting no change between like cases. The others' mean misses were: HISS 0.36 eV (17%), r²SCAN 0.39 eV (18%). At the Si and Ge of a channel, its barriers counted from H₂ in the gas were on average 0.33 eV too low (21%), and its energies to free an H atom 0.48 eV too high (18%). Some of the measured barriers count from H₂ dissolved in the oxide, which could move that first error by 0.1 eV (6%) either way. Those are all in Si, SiGe, SiC or SiO₂, and no other material's, passivant's or step's energy was checked. On SiO₂ on relaxed Si₀.₇₅Ge₀.₂₅(001): The alloy's order has two planes of pure Si and two of half Ge in turn, which a trend with depth will follow."], "members": [{"member": "HF", "note": "In HSE06 and r²SCAN the H that is given off ends bonded to Si92, and not as a free atom.", "HSE06": 1.76, "HISS": 1.98, "LC-ωPBE": 1.95, "r²SCAN": 1.66, "r²SCAN+rVV10": 1.66, "RPBE": 1.42}, {"member": "H₂", "note": "In HSE06 and r²SCAN the H that is given off ends bonded to Si92, and not as a free atom. In HSE06 the program warned that an end may lie above its minimum, which would make the barrier from it too low. In r²SCAN another route's start, with the reactants placed otherwise, lies 0.08 eV under this one's, so the barrier from there is that much higher.", "HSE06": 1.32, "HISS": 1.32, "LC-ωPBE": 1.24, "r²SCAN": 1.27, "r²SCAN+rVV10": 1.25, "RPBE": 1.38}, {"member": "H₂O", "note": "In HSE06 the step between the relaxed ends differs from its name, as Si117–O213 also forms. In HSE06 and r²SCAN the H that is given off ends bonded to Si92, and not as a free atom. In HSE06 the path passes a well of at least 0.40 eV, so it is more than one step, and only one of its tops was climbed. In r²SCAN the path passes a well of at least 0.43 eV, so it is more than one step, and only one of its tops was climbed. In r²SCAN another route's end, with the products placed otherwise, lies 0.14 eV under this one's, so the barrier from there is that much higher. The two paths differ in whether Si117–O213 changes, so some of the functionals' spread may come from that.", "HSE06": 1.75, "HISS": 1.97, "LC-ωPBE": 1.91, "r²SCAN": 1.64, "r²SCAN+rVV10": 1.63, "RPBE": 1.41}], "agreement": {"margin": 0.05, "all methods": {"on_each_member's_sign": {"agree": 3, "disagree": 0}, "on_each_pair's_order": {"agree": 0, "disagree": 0, "too_close_to_tell": 3}}, "HISS against HSE06": {"on_each_member's_sign": {"agree": 3, "disagree": 0}, "on_each_pair's_order": {"agree": 2, "disagree": 0, "too_close_to_tell": 1}, "mean_difference": 0.147, "mean_absolute_difference_as_percent_of_the_mean_size": 9.1, "mean_absolute_difference_in_changes_between_members_as_percent_of_their_mean_size": 50.0}, "LC-ωPBE against HSE06": {"on_each_member's_sign": {"agree": 3, "disagree": 0}, "on_each_pair's_order": {"agree": 2, "disagree": 0, "too_close_to_tell": 1}, "mean_difference": 0.09, "mean_absolute_difference_as_percent_of_the_mean_size": 8.9, "mean_absolute_difference_in_changes_between_members_as_percent_of_their_mean_size": 61.4}, "r²SCAN against HSE06": {"on_each_member's_sign": {"agree": 3, "disagree": 0}, "on_each_pair's_order": {"agree": 2, "disagree": 0, "too_close_to_tell": 1}, "mean_difference": -0.0867, "mean_absolute_difference_as_percent_of_the_mean_size": 5.4, "mean_absolute_difference_in_changes_between_members_as_percent_of_their_mean_size": 13.6}, "r²SCAN+rVV10 against HSE06": {"on_each_member's_sign": {"agree": 3, "disagree": 0}, "on_each_pair's_order": {"agree": 2, "disagree": 0, "too_close_to_tell": 1}, "mean_difference": -0.0967, "mean_absolute_difference_as_percent_of_the_mean_size": 6.0, "mean_absolute_difference_in_changes_between_members_as_percent_of_their_mean_size": 11.4}, "RPBE against HSE06": {"on_each_member's_sign": {"agree": 3, "disagree": 0}, "on_each_pair's_order": {"agree": 0, "disagree": 0, "too_close_to_tell": 3}, "mean_difference": -0.207, "mean_absolute_difference_as_percent_of_the_mean_size": 15.3, "mean_absolute_difference_in_changes_between_members_as_percent_of_their_mean_size": 90.9}}}, {"quantity": "the reverse barrier, in eV", "methods_and_checks": ["Plane-wave PAW DFT, with waves that fade out about a cutoff of 510 eV and end at 561, the one k-point (¼, ¼, ¼) and 0.01 eV of Gaussian smearing. A learned potential proposed each route, and r²SCAN and HSE06 each relaxed its ends and its elastic band, unless a member's note says otherwise. The other hybrids are single points on HSE06's path, and the other functionals on r²SCAN's. Each member has its own lowest route, so the partner atoms can differ, as well as what the series changes. A route has a start and an end. Each is this route's own local minimum, with the reactants or the products side by side, and their lowest form can lie well under it. A site alone was relaxed once from the clean stack's structure, with no search for lower forms. Against 10 measured activation energies of H₂'s reaction with dangling bonds and of the H's loss, with zero-point terms, HSE06 was 0.35 eV off on average (16% of their size). That missed our marks, but beat predicting no change between like cases. The others' mean misses were: HISS 0.36 eV (17%), r²SCAN 0.39 eV (18%). At the Si and Ge of a channel, its barriers counted from H₂ in the gas were on average 0.33 eV too low (21%), and its energies to free an H atom 0.48 eV too high (18%). Some of the measured barriers count from H₂ dissolved in the oxide, which could move that first error by 0.1 eV (6%) either way. Those are all in Si, SiGe, SiC or SiO₂, and no other material's, passivant's or step's energy was checked. On SiO₂ on relaxed Si₀.₇₅Ge₀.₂₅(001): The alloy's order has two planes of pure Si and two of half Ge in turn, which a trend with depth will follow."], "members": [{"member": "HF", "note": "In HSE06 and r²SCAN the H that is given off ends bonded to Si92, and not as a free atom.", "HSE06": 1.08, "HISS": 1.3, "LC-ωPBE": 1.36, "r²SCAN": 1.12, "r²SCAN+rVV10": 1.11, "RPBE": 0.83}, {"member": "H₂", "note": "In HSE06 and r²SCAN the H that is given off ends bonded to Si92, and not as a free atom. In HSE06 the program warned that an end may lie above its minimum, which would make the barrier from it too low. In r²SCAN another route's start, with the reactants placed otherwise, lies 0.08 eV under this one's, so the barrier from there is that much higher.", "HSE06": 0.91, "HISS": 0.92, "LC-ωPBE": 0.89, "r²SCAN": 0.89, "r²SCAN+rVV10": 0.87, "RPBE": 0.94}, {"member": "H₂O", "note": "In HSE06 the step between the relaxed ends differs from its name, as Si117–O213 also forms. In HSE06 and r²SCAN the H that is given off ends bonded to Si92, and not as a free atom. In HSE06 the path passes a well of at least 0.40 eV, so it is more than one step, and only one of its tops was climbed. In r²SCAN the path passes a well of at least 0.43 eV, so it is more than one step, and only one of its tops was climbed. In r²SCAN another route's end, with the products placed otherwise, lies 0.14 eV under this one's, so the barrier from there is that much higher. The two paths differ in whether Si117–O213 changes, so some of the functionals' spread may come from that.", "HSE06": 0.93, "HISS": 1.15, "LC-ωPBE": 1.22, "r²SCAN": 0.84, "r²SCAN+rVV10": 0.84, "RPBE": 0.61}], "agreement": {"margin": 0.05, "all methods": {"on_each_member's_sign": {"agree": 3, "disagree": 0}, "on_each_pair's_order": {"agree": 1, "disagree": 2}}, "HISS against HSE06": {"on_each_member's_sign": {"agree": 3, "disagree": 0}, "on_each_pair's_order": {"agree": 2, "disagree": 0, "too_close_to_tell": 1}, "mean_difference": 0.15, "mean_absolute_difference_as_percent_of_the_mean_size": 15.4, "mean_absolute_difference_in_changes_between_members_as_percent_of_their_mean_size": 123.5}, "LC-ωPBE against HSE06": {"on_each_member's_sign": {"agree": 3, "disagree": 0}, "on_each_pair's_order": {"agree": 2, "disagree": 0, "too_close_to_tell": 1}, "mean_difference": 0.183, "mean_absolute_difference_as_percent_of_the_mean_size": 20.2, "mean_absolute_difference_in_changes_between_members_as_percent_of_their_mean_size": 182.4}, "r²SCAN against HSE06": {"on_each_member's_sign": {"agree": 3, "disagree": 0}, "on_each_pair's_order": {"agree": 2, "disagree": 0, "too_close_to_tell": 1}, "mean_difference": -0.0233, "mean_absolute_difference_as_percent_of_the_mean_size": 5.1, "mean_absolute_difference_in_changes_between_members_as_percent_of_their_mean_size": 76.5}, "r²SCAN+rVV10 against HSE06": {"on_each_member's_sign": {"agree": 3, "disagree": 0}, "on_each_pair's_order": {"agree": 2, "disagree": 0, "too_close_to_tell": 1}, "mean_difference": -0.0333, "mean_absolute_difference_as_percent_of_the_mean_size": 5.5, "mean_absolute_difference_in_changes_between_members_as_percent_of_their_mean_size": 70.6}, "RPBE against HSE06": {"on_each_member's_sign": {"agree": 3, "disagree": 0}, "on_each_pair's_order": {"agree": 1, "disagree": 1, "too_close_to_tell": 1}, "mean_difference": -0.18, "mean_absolute_difference_as_percent_of_the_mean_size": 20.5, "mean_absolute_difference_in_changes_between_members_as_percent_of_their_mean_size": 205.9}}}, {"quantity": "the reaction energy, in eV", "methods_and_checks": ["Plane-wave PAW DFT, with waves that fade out about a cutoff of 510 eV and end at 561, the one k-point (¼, ¼, ¼) and 0.01 eV of Gaussian smearing. A learned potential proposed each route, and r²SCAN and HSE06 each relaxed its ends and its elastic band, unless a member's note says otherwise. The other hybrids are single points on HSE06's path, and the other functionals on r²SCAN's. Each member has its own lowest route, so the partner atoms can differ, as well as what the series changes. A route has a start and an end. Each is this route's own local minimum, with the reactants or the products side by side, and their lowest form can lie well under it. A site alone was relaxed once from the clean stack's structure, with no search for lower forms. Against 10 measured activation energies of H₂'s reaction with dangling bonds and of the H's loss, with zero-point terms, HSE06 was 0.35 eV off on average (16% of their size). That missed our marks, but beat predicting no change between like cases. The others' mean misses were: HISS 0.36 eV (17%), r²SCAN 0.39 eV (18%). At the Si and Ge of a channel, its barriers counted from H₂ in the gas were on average 0.33 eV too low (21%), and its energies to free an H atom 0.48 eV too high (18%). Some of the measured barriers count from H₂ dissolved in the oxide, which could move that first error by 0.1 eV (6%) either way. Those are all in Si, SiGe, SiC or SiO₂, and no other material's, passivant's or step's energy was checked. On SiO₂ on relaxed Si₀.₇₅Ge₀.₂₅(001): The alloy's order has two planes of pure Si and two of half Ge in turn, which a trend with depth will follow."], "members": [{"member": "HF", "note": "In HSE06 and r²SCAN the H that is given off ends bonded to Si92, and not as a free atom.", "HSE06": 0.68, "HISS": 0.68, "LC-ωPBE": 0.59, "r²SCAN": 0.54, "r²SCAN+rVV10": 0.55, "RPBE": 0.6}, {"member": "H₂", "note": "In HSE06 and r²SCAN the H that is given off ends bonded to Si92, and not as a free atom. In HSE06 the program warned that an end may lie above its minimum, which would make the barrier from it too low. In r²SCAN another route's start, with the reactants placed otherwise, lies 0.08 eV under this one's, so the barrier from there is that much higher.", "HSE06": 0.41, "HISS": 0.4, "LC-ωPBE": 0.35, "r²SCAN": 0.39, "r²SCAN+rVV10": 0.39, "RPBE": 0.43}, {"member": "H₂O", "note": "In HSE06 the step between the relaxed ends differs from its name, as Si117–O213 also forms. In HSE06 and r²SCAN the H that is given off ends bonded to Si92, and not as a free atom. In HSE06 the path passes a well of at least 0.40 eV, so it is more than one step, and only one of its tops was climbed. In r²SCAN the path passes a well of at least 0.43 eV, so it is more than one step, and only one of its tops was climbed. In r²SCAN another route's end, with the products placed otherwise, lies 0.14 eV under this one's, so the barrier from there is that much higher. The two paths differ in whether Si117–O213 changes, so some of the functionals' spread may come from that.", "HSE06": 0.81, "HISS": 0.82, "LC-ωPBE": 0.7, "r²SCAN": 0.79, "r²SCAN+rVV10": 0.8, "RPBE": 0.8}], "agreement": {"margin": 0.05, "all methods": {"on_each_member's_sign": {"agree": 3, "disagree": 0}, "on_each_pair's_order": {"agree": 3, "disagree": 0}}, "HISS against HSE06": {"on_each_member's_sign": {"agree": 3, "disagree": 0}, "on_each_pair's_order": {"agree": 3, "disagree": 0}, "mean_difference": 0.0, "mean_absolute_difference_as_percent_of_the_mean_size": 1.1, "mean_absolute_difference_in_changes_between_members_as_percent_of_their_mean_size": 5.0}, "LC-ωPBE against HSE06": {"on_each_member's_sign": {"agree": 3, "disagree": 0}, "on_each_pair's_order": {"agree": 3, "disagree": 0}, "mean_difference": -0.0867, "mean_absolute_difference_as_percent_of_the_mean_size": 13.7, "mean_absolute_difference_in_changes_between_members_as_percent_of_their_mean_size": 12.5}, "r²SCAN against HSE06": {"on_each_member's_sign": {"agree": 3, "disagree": 0}, "on_each_pair's_order": {"agree": 3, "disagree": 0}, "mean_difference": -0.06, "mean_absolute_difference_as_percent_of_the_mean_size": 9.5, "mean_absolute_difference_in_changes_between_members_as_percent_of_their_mean_size": 30.0}, "r²SCAN+rVV10 against HSE06": {"on_each_member's_sign": {"agree": 3, "disagree": 0}, "on_each_pair's_order": {"agree": 3, "disagree": 0}, "mean_difference": -0.0533, "mean_absolute_difference_as_percent_of_the_mean_size": 8.4, "mean_absolute_difference_in_changes_between_members_as_percent_of_their_mean_size": 30.0}, "RPBE against HSE06": {"on_each_member's_sign": {"agree": 3, "disagree": 0}, "on_each_pair's_order": {"agree": 3, "disagree": 0}, "mean_difference": -0.0233, "mean_absolute_difference_as_percent_of_the_mean_size": 5.8, "mean_absolute_difference_in_changes_between_members_as_percent_of_their_mean_size": 25.0}}}, {"quantity": "the top's height over the separated reactants, with the site neutral, any molecule in the gas and any carrier at the band edge of Si₀.₇₅Ge₀.₂₅, in eV", "methods_and_checks": ["Plane-wave PAW DFT, with waves that fade out about a cutoff of 510 eV and end at 561, the one k-point (¼, ¼, ¼) and 0.01 eV of Gaussian smearing. A learned potential proposed each route, and r²SCAN and HSE06 each relaxed its ends and its elastic band, unless a member's note says otherwise. The other hybrids are single points on HSE06's path, and the other functionals on r²SCAN's. Each member has its own lowest route, so the partner atoms can differ, as well as what the series changes. A route has a start and an end. Each is this route's own local minimum, with the reactants or the products side by side, and their lowest form can lie well under it. A site alone was relaxed once from the clean stack's structure, with no search for lower forms. Against 10 measured activation energies of H₂'s reaction with dangling bonds and of the H's loss, with zero-point terms, HSE06 was 0.35 eV off on average (16% of their size). That missed our marks, but beat predicting no change between like cases. The others' mean misses were: HISS 0.36 eV (17%), r²SCAN 0.39 eV (18%). At the Si and Ge of a channel, its barriers counted from H₂ in the gas were on average 0.33 eV too low (21%), and its energies to free an H atom 0.48 eV too high (18%). Some of the measured barriers count from H₂ dissolved in the oxide, which could move that first error by 0.1 eV (6%) either way. Those are all in Si, SiGe, SiC or SiO₂, and no other material's, passivant's or step's energy was checked. On SiO₂ on relaxed Si₀.₇₅Ge₀.₂₅(001): The alloy's order has two planes of pure Si and two of half Ge in turn, which a trend with depth will follow."], "members": [{"member": "HF", "note": "In HSE06 and r²SCAN the H that is given off ends bonded to Si92, and not as a free atom.", "HSE06": 1.78, "HISS": 1.93, "LC-ωPBE": 1.97, "r²SCAN": 1.49, "r²SCAN+rVV10": 1.34, "RPBE": 1.89}, {"member": "H₂", "note": "In HSE06 and r²SCAN the H that is given off ends bonded to Si92, and not as a free atom. In HSE06 the program warned that an end may lie above its minimum, which would make the barrier from it too low. In r²SCAN another route's start, with the reactants placed otherwise, lies 0.08 eV under this one's, so the barrier from there is that much higher.", "HSE06": 1.64, "HISS": 1.58, "LC-ωPBE": 1.55, "r²SCAN": 1.54, "r²SCAN+rVV10": 1.42, "RPBE": 2.03}, {"member": "H₂O", "note": "In HSE06 the step between the relaxed ends differs from its name, as Si117–O213 also forms. In HSE06 and r²SCAN the H that is given off ends bonded to Si92, and not as a free atom. In HSE06 the path passes a well of at least 0.40 eV, so it is more than one step, and only one of its tops was climbed. In r²SCAN the path passes a well of at least 0.43 eV, so it is more than one step, and only one of its tops was climbed. In r²SCAN another route's end, with the products placed otherwise, lies 0.14 eV under this one's, so the barrier from there is that much higher. The two paths differ in whether Si117–O213 changes, so some of the functionals' spread may come from that.", "HSE06": 2.04, "HISS": 2.18, "LC-ωPBE": 2.2, "r²SCAN": 1.72, "r²SCAN+rVV10": 1.51, "RPBE": 2.29}], "agreement": {"margin": 0.05, "all methods": {"on_each_member's_sign": {"agree": 3, "disagree": 0}, "on_each_pair's_order": {"agree": 2, "disagree": 1}}, "HISS against HSE06": {"on_each_member's_sign": {"agree": 3, "disagree": 0}, "on_each_pair's_order": {"agree": 3, "disagree": 0}, "mean_difference": 0.0767, "mean_absolute_difference_as_percent_of_the_mean_size": 6.4, "mean_absolute_difference_in_changes_between_members_as_percent_of_their_mean_size": 52.5}, "LC-ωPBE against HSE06": {"on_each_member's_sign": {"agree": 3, "disagree": 0}, "on_each_pair's_order": {"agree": 3, "disagree": 0}, "mean_difference": 0.0867, "mean_absolute_difference_as_percent_of_the_mean_size": 8.1, "mean_absolute_difference_in_changes_between_members_as_percent_of_their_mean_size": 70.0}, "r²SCAN against HSE06": {"on_each_member's_sign": {"agree": 3, "disagree": 0}, "on_each_pair's_order": {"agree": 2, "disagree": 0, "too_close_to_tell": 1}, "mean_difference": -0.237, "mean_absolute_difference_as_percent_of_the_mean_size": 13.0, "mean_absolute_difference_in_changes_between_members_as_percent_of_their_mean_size": 55.0}, "r²SCAN+rVV10 against HSE06": {"on_each_member's_sign": {"agree": 3, "disagree": 0}, "on_each_pair's_order": {"agree": 2, "disagree": 1}, "mean_difference": -0.397, "mean_absolute_difference_as_percent_of_the_mean_size": 21.8, "mean_absolute_difference_in_changes_between_members_as_percent_of_their_mean_size": 77.5}, "RPBE against HSE06": {"on_each_member's_sign": {"agree": 3, "disagree": 0}, "on_each_pair's_order": {"agree": 2, "disagree": 1}, "mean_difference": 0.25, "mean_absolute_difference_as_percent_of_the_mean_size": 13.7, "mean_absolute_difference_in_changes_between_members_as_percent_of_their_mean_size": 70.0}}}, {"quantity": "the reaction energy between the separated reactants and products, in eV", "methods_and_checks": ["Plane-wave PAW DFT, with waves that fade out about a cutoff of 510 eV and end at 561, the one k-point (¼, ¼, ¼) and 0.01 eV of Gaussian smearing. A learned potential proposed each route, and r²SCAN and HSE06 each relaxed its ends and its elastic band, unless a member's note says otherwise. The other hybrids are single points on HSE06's path, and the other functionals on r²SCAN's. Each member has its own lowest route, so the partner atoms can differ, as well as what the series changes. A route has a start and an end. Each is this route's own local minimum, with the reactants or the products side by side, and their lowest form can lie well under it. A site alone was relaxed once from the clean stack's structure, with no search for lower forms. Against 10 measured activation energies of H₂'s reaction with dangling bonds and of the H's loss, with zero-point terms, HSE06 was 0.35 eV off on average (16% of their size). That missed our marks, but beat predicting no change between like cases. The others' mean misses were: HISS 0.36 eV (17%), r²SCAN 0.39 eV (18%). At the Si and Ge of a channel, its barriers counted from H₂ in the gas were on average 0.33 eV too low (21%), and its energies to free an H atom 0.48 eV too high (18%). Some of the measured barriers count from H₂ dissolved in the oxide, which could move that first error by 0.1 eV (6%) either way. Those are all in Si, SiGe, SiC or SiO₂, and no other material's, passivant's or step's energy was checked. On SiO₂ on relaxed Si₀.₇₅Ge₀.₂₅(001): The alloy's order has two planes of pure Si and two of half Ge in turn, which a trend with depth will follow."], "members": [{"member": "HF", "note": "In HSE06 and r²SCAN the H that is given off ends bonded to Si92, and not as a free atom.", "HSE06": 1.48, "HISS": 1.39, "LC-ωPBE": 1.29, "r²SCAN": 1.35, "r²SCAN+rVV10": 1.25, "RPBE": 1.79}, {"member": "H₂", "note": "In HSE06 and r²SCAN the H that is given off ends bonded to Si92, and not as a free atom. In HSE06 the program warned that an end may lie above its minimum, which would make the barrier from it too low. In r²SCAN another route's start, with the reactants placed otherwise, lies 0.08 eV under this one's, so the barrier from there is that much higher.", "HSE06": 1.5, "HISS": 1.39, "LC-ωPBE": 1.31, "r²SCAN": 1.59, "r²SCAN+rVV10": 1.56, "RPBE": 1.81}], "agreement": {"margin": 0.05, "all methods": {"on_each_member's_sign": {"agree": 2, "disagree": 0}, "on_each_pair's_order": {"agree": 0, "disagree": 0, "too_close_to_tell": 1}}, "HISS against HSE06": {"on_each_member's_sign": {"agree": 2, "disagree": 0}, "on_each_pair's_order": {"agree": 0, "disagree": 0, "too_close_to_tell": 1}, "mean_difference": -0.1, "mean_absolute_difference_as_percent_of_the_mean_size": 6.7, "mean_absolute_difference_in_changes_between_members_as_percent_of_their_mean_size": null}, "LC-ωPBE against HSE06": {"on_each_member's_sign": {"agree": 2, "disagree": 0}, "on_each_pair's_order": {"agree": 0, "disagree": 0, "too_close_to_tell": 1}, "mean_difference": -0.19, "mean_absolute_difference_as_percent_of_the_mean_size": 12.8, "mean_absolute_difference_in_changes_between_members_as_percent_of_their_mean_size": null}, "r²SCAN against HSE06": {"on_each_member's_sign": {"agree": 2, "disagree": 0}, "on_each_pair's_order": {"agree": 0, "disagree": 0, "too_close_to_tell": 1}, "mean_difference": -0.02, "mean_absolute_difference_as_percent_of_the_mean_size": 7.4, "mean_absolute_difference_in_changes_between_members_as_percent_of_their_mean_size": null}, "r²SCAN+rVV10 against HSE06": {"on_each_member's_sign": {"agree": 2, "disagree": 0}, "on_each_pair's_order": {"agree": 0, "disagree": 0, "too_close_to_tell": 1}, "mean_difference": -0.085, "mean_absolute_difference_as_percent_of_the_mean_size": 9.7, "mean_absolute_difference_in_changes_between_members_as_percent_of_their_mean_size": null}, "RPBE against HSE06": {"on_each_member's_sign": {"agree": 2, "disagree": 0}, "on_each_pair's_order": {"agree": 0, "disagree": 0, "too_close_to_tell": 1}, "mean_difference": 0.31, "mean_absolute_difference_as_percent_of_the_mean_size": 20.8, "mean_absolute_difference_in_changes_between_members_as_percent_of_their_mean_size": null}}}]}